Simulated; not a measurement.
{"property": "hyperfine couplings of a paramagnetic defect, as ESR and ENDOR would see them", "host": "wurtzite AlN", "formula": "AlN", "defect": "Zn on a site of Al next to an interstitial H", "symbol": "Zn_Al–H_i", "charge": 1, "spin_S": "1/2", "method": "Every coupling is calculated by DFT, and not measured, in the plane-wave PAW program VASP 6.6.1 (a patched build), with the tensors as in Szász, Hornos, Marsman and Gali (Phys. Rev. B 88, 075202). Each is under its method's name: the screened hybrid HSE06; DD-PBE0, an unscreened hybrid with a share of 1/ε∞ = 0.236 of exact exchange (with ε∞ from r²SCAN in our DFT code); the meta-GGA r²SCAN; or the GGA PBEsol. With less exact exchange a trapped carrier tends to spread further. The cell has 160 sites, on r²SCAN's lattice from our DFT code, with the Γ point alone, a cutoff of 400 eV and the PAW files Al_GW, H, N and Zn_GW. The starting structure and the spin came from an earlier search over sites, shapes and spins, in r²SCAN and HSE06 in our DFT code. HSE06 relaxed it at that spin, aiming at forces under 0.05 eV/Å. Each method was then made self-consistent at that one structure and spin, from HSE06's orbitals. To show the one k-point's error, which is probably smaller in the hybrids, PBEsol was also run on a 2×2×2 Monkhorst–Pack mesh. The contact term includes VASP's perturbative term for the core's polarisation at N, which VASP finds with a GGA's potential in every method. It leaves out the frozen core's polarisation at Al and Zn. The calculation is scalar-relativistic, with no spin–orbit coupling, and so has no g shift and no orbital term. It has no vibrations either. Nuclear spins, moments and abundances are from EasySpin's table, after Stone (IAEA INDC(NDS)-0658 and 0650). For Zn the quadrupole moment is from Stone's later table (INDC(NDS)-0833).", "lab_check": "For nuclei other than transition-metal guests' own, the method passed its check against 73 measured couplings of 45 centres: HSE06's median error in a coupling's size was 7%, with 65 within 30%. DD-PBE0's was 7%, r²SCAN's 10% and PBEsol's 19%. HSE06's median error in 16 measured quadrupole couplings' sizes was 8%, and 58 of 71 centres had the point group of their source's model. Signs weren't checked, and many of the measured values were read from abstracts or from others' tables. Another 8 measured centres have no finished calculation.", "known_error": "In tests in HSE06 on a few centres, the largest coupling of the atom with the most spin changed by up to 7% in a cell twice as large (5 centres, in SiC, AlN, Si₃N₄ and HfO₂), by up to 3% with a higher cutoff and finer grids (9 centres), and by under 1% when relaxed further (10). In the first two of those tests, weaker couplings changed by up to 11% and 6%. All of those were at the Γ point. For five more centres in smaller cells of InGaZnO₄, In₂O₃ and ZnO, three of them at a mean-value point, the higher cutoff and finer grids changed none by over 4%. In narrower gaps the spin reaches further, and the errors are larger: for Se⁺ in Si, in PBEsol, 512 sites on a mesh changed the nearest Si's coupling by about 20%, and a weaker one by over a factor of two. Each PAW file was tested on a few small radicals or free ions, against all-electron X2C in PySCF in the same functional, with the coupling's operator by our own code. Each isotope below has VASP's error in a for the worst test with s-like spin, and for the worst with pure p or d spin, whose a comes from polarisation alone, where there was such a test. Those errors are percentages of the all-electron HSE06 value, and a positive one lies on the side away from zero. With p or d spin, much of r²SCAN's and PBEsol's difference from HSE06 in a is this error in the core's treatment, so b and the atoms' spins compare the functionals more fairly. The field gradients weren't tested in that way. Quadrupole couplings of B, Zn, Ga, Ge and In may be somewhat off. Searching 61 defects again, with three times the random moves, found a lower state at 7 of their 183 stable charges (4%).", "definitions": "Couplings are for H = S·A·I, with the state's whole spin S, and include the sign of the isotope's magnetic moment. The isotropic part a is the contact term. The axial part b is half of the dipolar principal value of largest size, so an axial tensor has a + 2b along its axis and a − b across it. At g = 2, 28.0 MHz splits a line by 1 mT. Vzz is the electric field gradient's principal value of largest size, and η is |Vxx − Vyy|/|Vzz|. In the methods other than HSE06, b and Vzz are from the principal values whose axes lie nearest to HSE06's. An atom's spin is the net spin, in electrons, of all the space that is nearer to it than to any other atom, so a vacancy's is shared among its neighbours. The parts by angular momentum are those within its PAW sphere, which misses much of a diffuse orbital and can take in some of a neighbour's. Places are in Å from the defect's middle. They and the axes are in the Cartesian frame of the primitive cell below. A small v is a vacancy.", "notes": ["In PBEsol on the mesh a level is partly filled, or a filled one lies above an empty one, so there the state isn't a gapped ground state at this spin.", "The quadrupole coupling of Al may be somewhat too small, through its PAW file."], "structure_in_HSE06": {"in_words": "One H lies between the sites, with 1 N at 1.01 Å. One Zn lies 0.71 Å from a 4-fold site of Al, with 1 H at 1.85 Å, 4 N at 1.89 to 2.34 Å and 2 Al at 2.62 to 2.63 Å. Those two atoms are 1.85 Å apart.", "atoms_as_element_x_y_z_spin": ["H -0.06 -0.03 0.92 0.00", "Zn 0.06 0.03 -0.92 0.05", "N -0.03 -0.03 1.93 0.00", "N -0.05 1.92 -0.90 0.11", "N 1.64 -1.02 -0.90 0.11", "N -1.70 -1.00 -0.90 0.50", "Al -1.63 -0.95 2.35 0.00", "Al -0.03 1.83 2.34 0.00", "N -0.01 -0.02 -3.27 0.01", "Al 1.58 -0.95 2.33 0.00", "Al -0.03 1.86 -2.80 0.00", "Al 1.60 -0.98 -2.80 0.00"]}, "spin_on_all_atoms_by_element": {"HSE06": {"Al": 0.0, "H": 0.0, "N": 0.95, "Zn": 0.05}, "DD-PBE0": {"Al": 0.0, "H": 0.0, "N": 0.95, "Zn": 0.06}, "r²SCAN": {"Al": 0.01, "H": 0.0, "N": 0.93, "Zn": 0.06}, "PBEsol": {"Al": 0.03, "H": 0.0, "N": 0.91, "Zn": 0.06}, "PBEsol on the mesh": {"Al": 0.03, "H": 0.0, "N": 0.91, "Zn": 0.06}}, "isotopes": {"⁶⁷Zn": {"I": "5/2", "γ/2π_MHz/T": 2.669, "Q_barn": 0.122, "natural_abundance_percent": 4.1, "tests_on_radicals": {"with s-like spin": {"all_electron_a_in_HSE06_MHz": 577, "VASP's_error_percent": {"HSE06": -2, "r²SCAN": -1, "PBEsol": 0}}, "VASP's_error_in_b_in_HSE06_percent": 3}}, "¹H": {"I": "1/2", "γ/2π_MHz/T": 42.577, "natural_abundance_percent": 99.9885, "tests_on_radicals": {"with s-like spin": {"all_electron_a_in_HSE06_MHz": 1440, "VASP's_error_percent": {"HSE06": 0, "r²SCAN": 1, "PBEsol": 0}}}}, "¹⁴N": {"I": "1", "γ/2π_MHz/T": 3.078, "Q_barn": 0.02044, "natural_abundance_percent": 99.632, "tests_on_radicals": {"with s-like spin": {"all_electron_a_in_HSE06_MHz": 127, "VASP's_error_percent": {"HSE06": 2, "r²SCAN": 13, "PBEsol": 5}}, "with pure p spin": {"all_electron_a_in_HSE06_MHz": 26.2, "VASP's_error_percent": {"HSE06": 6, "r²SCAN": 67, "PBEsol": 22}}, "VASP's_error_in_b_in_HSE06_percent": 3}}, "²⁷Al": {"I": "5/2", "γ/2π_MHz/T": 11.103, "Q_barn": 0.1466, "natural_abundance_percent": 100.0, "tests_on_radicals": {"with s-like spin": {"all_electron_a_in_HSE06_MHz": 640, "VASP's_error_percent": {"HSE06": -1, "r²SCAN": -5, "PBEsol": 0}}, "with pure p spin": {"all_electron_a_in_HSE06_MHz": -118, "VASP's_error_percent": {"HSE06": 4, "r²SCAN": 11, "PBEsol": -4}}, "VASP's_error_in_b_in_HSE06_percent": 0}}}, "about_the_shells": "No symmetry was imposed on the runs. The approximate point group has those of the crystal's operations that keep the nearby atoms within 0.07 Å (0.2 Å in a flexible network, if its bonds match), and the main spins and their couplings within 15%, in HSE06 or on a mesh if one was run. Spins and tensors are averaged over it, since the supercell and its k-point often have less symmetry than the defect. Where they split like nuclei by more than that, the group found is too low. A shell is the nuclei of one element that lie about as far from the defect's middle and whose principal values match within about 5% of the largest, by symmetry or by chance. Its values are their mean, and its place, neighbours and axis are those of one of them. Only the defect's own atoms, those with the most spin and the most strongly coupled are given, and none that lies nearly as close to the defect's image in the next cell. The values are for one frozen structure, whose spin can be gathered on fewer atoms than ESR finds. A real centre that hops or tunnels between like distortions shows their average, and one on another of the host's sites may differ.", "approximate_point_group": "Cs", "shells": [{"nucleus": "⁶⁷Zn", "count": 1, "role": "the defect's own", "place_Å": "0.06 0.03 -0.92", "from_the_nearest_atom_with_the_most_spin_Å": 2.04, "neighbours": "1 H at 1.85 Å, 3 N at 1.89 to 2.04 Å and 2 Al at 2.62 to 2.63 Å", "spin_on_each_atom": {"HSE06": 0.054, "DD-PBE0": 0.055, "r²SCAN": 0.062, "PBEsol": 0.06, "PBEsol on the mesh": 0.059}, "spin_in_its_sphere_in_HSE06": {"s": -0.018, "p": 0.028, "d": 0.052}, "isotropic_a_MHz": {"HSE06": -82.8, "DD-PBE0": -82.0, "r²SCAN": -61.6, "PBEsol": -28.3, "PBEsol on the mesh": -27.8}, "axial_b_MHz": {"HSE06": 9.37, "DD-PBE0": 9.39, "r²SCAN": 8.27, "PBEsol": 6.61, "PBEsol on the mesh": 6.68}, "principal_values_in_HSE06_MHz": [-100.0, -84.5, -64.1], "quadrupole_coupling_eQVzz/h_MHz": {"HSE06": -39.6, "DD-PBE0": -39.5, "r²SCAN": -35.7, "PBEsol": -33.5, "PBEsol on the mesh": -34.0}, "η_in_HSE06": 0.64}, {"nucleus": "¹H", "count": 1, "role": "the defect's own", "place_Å": "-0.06 -0.03 0.92", "from_the_nearest_atom_with_the_most_spin_Å": 2.64, "neighbours": "1 N at 1.01 Å and 1 Zn at 1.85 Å", "spin_on_each_atom": {"HSE06": -0.004, "DD-PBE0": -0.004, "r²SCAN": -0.003, "PBEsol": 0.0, "PBEsol on the mesh": 0.0}, "spin_in_its_sphere_in_HSE06": {"s": 0.001, "p": -0.001}, "isotropic_a_MHz": {"HSE06": 2.5, "DD-PBE0": 2.41, "r²SCAN": 1.72, "PBEsol": 0.38, "PBEsol on the mesh": 0.4}, "axial_b_MHz": {"HSE06": 1.77, "DD-PBE0": 1.76, "r²SCAN": 1.32, "PBEsol": 1.31, "PBEsol on the mesh": 1.27}, "principal_values_in_HSE06_MHz": [6.04, 1.26, 0.18], "axis_of_b_in_HSE06": "0.64 0.37 0.67"}, {"nucleus": "¹⁴N", "count": 1, "role": "the one with the most spin in HSE06", "place_Å": "-1.70 -1.00 -0.90", "neighbours": "3 Al at 1.90 to 1.94 Å and 1 Zn at 2.04 Å", "spin_on_each_atom": {"HSE06": 0.495, "DD-PBE0": 0.491, "r²SCAN": 0.395, "PBEsol": 0.296, "PBEsol on the mesh": 0.297}, "spin_in_its_sphere_in_HSE06": {"s": 0.011, "p": 0.333}, "isotropic_a_MHz": {"HSE06": 12.9, "DD-PBE0": 12.4, "r²SCAN": 22.3, "PBEsol": 6.7, "PBEsol on the mesh": 6.76}, "core's_part_of_a_in_HSE06_MHz": -24.0, "axial_b_MHz": {"HSE06": 23.9, "DD-PBE0": 23.7, "r²SCAN": 19.4, "PBEsol": 14.0, "PBEsol on the mesh": 14.0}, "principal_values_in_HSE06_MHz": [60.8, -11.1, -10.9], "axis_of_b_in_HSE06": "0.80 0.46 0.37", "quadrupole_coupling_eQVzz/h_MHz": {"HSE06": 4.77, "DD-PBE0": 4.75, "r²SCAN": 3.96, "PBEsol": 3.12, "PBEsol on the mesh": 3.11}, "η_in_HSE06": 0.1}, {"nucleus": "²⁷Al", "count": 2, "place_Å": "-1.56 -2.76 -0.20", "from_the_nearest_atom_with_the_most_spin_Å": 1.9, "neighbours": "4 N at 1.87 to 1.90 Å", "spin_on_each_atom": {"HSE06": -0.002, "DD-PBE0": -0.002, "r²SCAN": -0.002, "PBEsol": 0.001, "PBEsol on the mesh": 0.001}, "spin_in_its_sphere_in_HSE06": {"s": -0.003, "p": -0.004, "d": 0.004}, "isotropic_a_MHz": {"HSE06": -23.0, "DD-PBE0": -22.8, "r²SCAN": -19.3, "PBEsol": -13.3, "PBEsol on the mesh": -12.2}, "axial_b_MHz": {"HSE06": 0.84, "DD-PBE0": 0.84, "r²SCAN": 0.54, "PBEsol": 0.44, "PBEsol on the mesh": 0.37}, "principal_values_in_HSE06_MHz": [-24.2, -23.6, -21.3], "axis_of_b_in_HSE06": "0.04 0.93 -0.35", "quadrupole_coupling_eQVzz/h_MHz": {"HSE06": 3.42, "DD-PBE0": 3.41, "r²SCAN": 2.71, "PBEsol": 2.29, "PBEsol on the mesh": 2.25}, "η_in_HSE06": 0.77}, {"nucleus": "²⁷Al", "count": 1, "place_Å": "-1.61 -0.95 -2.84", "from_the_nearest_atom_with_the_most_spin_Å": 1.94, "neighbours": "4 N at 1.86 to 1.94 Å", "spin_on_each_atom": {"HSE06": 0.0, "DD-PBE0": 0.0, "r²SCAN": 0.0, "PBEsol": 0.002, "PBEsol on the mesh": 0.003}, "spin_in_its_sphere_in_HSE06": {"s": -0.002, "p": -0.002, "d": 0.004}, "isotropic_a_MHz": {"HSE06": -21.0, "DD-PBE0": -20.7, "r²SCAN": -17.0, "PBEsol": -11.8, "PBEsol on the mesh": -11.8}, "axial_b_MHz": {"HSE06": 1.22, "DD-PBE0": 1.21, "r²SCAN": 0.83, "PBEsol": 0.66, "PBEsol on the mesh": 0.78}, "principal_values_in_HSE06_MHz": [-22.3, -22.2, -18.6], "axis_of_b_in_HSE06": "0.06 0.03 1.00", "quadrupole_coupling_eQVzz/h_MHz": {"HSE06": 7.9, "DD-PBE0": 7.88, "r²SCAN": 6.93, "PBEsol": 6.31, "PBEsol on the mesh": 6.33}, "η_in_HSE06": 0.58}, {"nucleus": "¹⁴N", "count": 2, "place_Å": "-0.05 1.92 -0.90", "from_the_nearest_atom_with_the_most_spin_Å": 3.35, "neighbours": "3 Al at 1.86 to 1.90 Å and 1 Zn at 1.89 Å", "spin_on_each_atom": {"HSE06": 0.111, "DD-PBE0": 0.111, "r²SCAN": 0.115, "PBEsol": 0.102, "PBEsol on the mesh": 0.101}, "spin_in_its_sphere_in_HSE06": {"s": 0.003, "p": 0.08}, "isotropic_a_MHz": {"HSE06": 2.69, "DD-PBE0": 2.53, "r²SCAN": 5.65, "PBEsol": 1.65, "PBEsol on the mesh": 1.64}, "core's_part_of_a_in_HSE06_MHz": -5.86, "axial_b_MHz": {"HSE06": 5.86, "DD-PBE0": 5.88, "r²SCAN": 6.04, "PBEsol": 5.1, "PBEsol on the mesh": 4.96}, "principal_values_in_HSE06_MHz": [14.4, -3.19, -3.16], "axis_of_b_in_HSE06": "0.61 0.77 -0.22", "quadrupole_coupling_eQVzz/h_MHz": {"HSE06": 1.48, "DD-PBE0": 1.49, "r²SCAN": 1.46, "PBEsol": 1.31, "PBEsol on the mesh": 1.27}, "η_in_HSE06": 0.17}, {"nucleus": "²⁷Al", "count": 2, "caution": "Some of these results are doubtful; see the notes after them.", "place_Å": "1.53 2.68 -0.22", "from_the_nearest_atom_with_the_most_spin_Å": 4.94, "neighbours": "4 N at 1.88 to 1.90 Å", "spin_on_each_atom": {"HSE06": 0.004, "DD-PBE0": 0.004, "r²SCAN": 0.005, "PBEsol": 0.006, "PBEsol on the mesh": 0.006}, "spin_in_its_sphere_in_HSE06": {"p": 0.003, "d": 0.003}, "isotropic_a_MHz": {"HSE06": -6.3, "DD-PBE0": -6.09, "r²SCAN": -5.03, "PBEsol": -3.4, "PBEsol on the mesh": -0.2}, "axial_b_MHz": {"HSE06": 1.67, "DD-PBE0": 1.69, "r²SCAN": 1.81, "PBEsol": 1.82, "PBEsol on the mesh": 1.67}, "principal_values_in_HSE06_MHz": [-8.05, -7.9, -2.95], "axis_of_b_in_HSE06": "0.78 0.52 0.35", "quadrupole_coupling_eQVzz/h_MHz": {"HSE06": -1.87, "DD-PBE0": -1.87, "r²SCAN": -1.81, "PBEsol": -1.78, "PBEsol on the mesh": -1.73}, "η_in_HSE06": 0.26, "notes_on_the_results": {"caution": ["Between the one k-point and the mesh, PBEsol differs by over a third in this shell's largest hyperfine coupling, so every method is rough there."]}}, {"nucleus": "¹⁴N", "count": 2, "place_Å": "-4.68 -0.92 -0.81", "from_the_nearest_atom_with_the_most_spin_Å": 2.98, "neighbours": "4 Al at 1.89 to 1.91 Å", "spin_on_each_atom": {"HSE06": 0.047, "DD-PBE0": 0.048, "r²SCAN": 0.049, "PBEsol": 0.046, "PBEsol on the mesh": 0.039}, "spin_in_its_sphere_in_HSE06": {"s": 0.002, "p": 0.035}, "isotropic_a_MHz": {"HSE06": 1.68, "DD-PBE0": 1.61, "r²SCAN": 2.79, "PBEsol": 0.9, "PBEsol on the mesh": 0.97}, "core's_part_of_a_in_HSE06_MHz": -2.63, "axial_b_MHz": {"HSE06": 2.7, "DD-PBE0": 2.7, "r²SCAN": 2.73, "PBEsol": 2.42, "PBEsol on the mesh": 1.94}, "principal_values_in_HSE06_MHz": [7.07, -1.03, -1.02], "axis_of_b_in_HSE06": "1.00 0.07 0.01", "quadrupole_coupling_eQVzz/h_MHz": {"HSE06": 0.36, "DD-PBE0": 0.36, "r²SCAN": 0.33, "PBEsol": 0.29, "PBEsol on the mesh": 0.2}, "η_in_HSE06": 0.21}], "agreement_between_methods": {"about": "Each is against HSE06. The overlap is 1 − Σ|s − s′|/Σ(|s| + |s′|) over all atoms, and is 1 where their spins are the same. The counts and the mean are over the shells above that have a principal value of 5 MHz or more in HSE06, and the mean is of the changes' sizes, in the principal value whose axis lies nearest to that of HSE06's largest. DD-PBE0 has nearly HSE06's share of exact exchange in this host, so their agreement is little test.", "DD-PBE0": {"overlap_of_the_atoms'_spins": 1.0, "shells_with_the_same_sign_of_a": "8 of 8", "same_strongest_shell": true, "mean_change_in_the_largest_principal_value_percent": 1}, "r²SCAN": {"overlap_of_the_atoms'_spins": 0.9, "shells_with_the_same_sign_of_a": "8 of 8", "same_strongest_shell": true, "mean_change_in_the_largest_principal_value_percent": 17}, "PBEsol": {"overlap_of_the_atoms'_spins": 0.78, "shells_with_the_same_sign_of_a": "8 of 8", "same_strongest_shell": true, "mean_change_in_the_largest_principal_value_percent": 38}}, "host_crystal": {"space_group": "P6_3mc", "primitive_cell_Å": ["3.1071 0.0000 0.0000", "-1.5536 2.6908 0.0000", "0.0000 0.0000 4.9789"], "supercell_matrix": [[-4, 0, 0], [1, -2, 2], [2, 5, 0]], "nearest_image_Å": 12.4}, "run_times": ["a rough start in PBEsol or PBEsol+U, an HSE06 relaxation, and the couplings in HSE06 and then in the three other methods, and in PBEsol on a mesh, in VASP (161 atoms): 4,411 s on 16 vCPUs (AMD EPYC)."]}